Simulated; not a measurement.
{"formula": "K3Pm3ThSe8", "space_group": "R-3m", "property": "effective masses", "method": {"name": "r²SCAN+rVV10 without spin–orbit coupling or phonons, as the bare bands' conductivity masses, averaged over each edge's carriers at 300 K", "program": "Our DFT code and BoltzTraP2 26.3.1", "known_error": "We have no test on the bands of thorium, whose masses depend strongly on the functional."}, "notes": ["A carrier's mass is the harmonic mean over directions.", "The distance to the next band is the least at one k-point, among the states within 0.1 eV of the edge.", "Real 4f levels, which are left out, can lie within the gap, and then take the place of a band edge.", "Spin–orbit coupling splits a degenerate valence top, and can make the holes' density-of-states mass lighter.", "In reality an actinide's 5f bands are much changed by spin–orbit coupling and by correlation, which are left out, so the figures for any edge that is made of them are only a rough guide.", "The remaining notes are on the crystal's structure and ground state.", "Pm is calculated as trivalent, with its 4f electrons held in the core, so their moment and levels are left out. Its PAW file is pslibrary's, regenerated with an added f projector that was set by agreement with VASP.", "The gap in r²SCAN+rVV10 is usually too narrow, but the 4f levels that are left out, above all Pr's and Tb's, can really lie inside a wide gap, and make the real one narrower still.", "With spin–orbit coupling a gap in r²SCAN+rVV10 is usually too narrow, so it needn't be nearer the real one than the gap without.", "The ground state's values with spin–orbit coupling are our DFT code's without it, plus the changes that VASP finds in r²SCAN, since our DFT code can't add it with our PAW files that hold 4f electrons in the core."], "caution": "The crystal's structure or ground state is in some doubt; see the notes after the results.", "structure": {"cell": {"a": 8.543, "c": 22.88}, "sites": [["K", "9d", 0.5, 0, 0.5], ["Pm", "9e", 0.5, 0, 0], ["Th", "3a", 0, 0, 0], ["Se", "6c", 0, 0, 0.2628], ["Se", "18h", 0.1653, 0.8347, 0.0697]], "relaxed_in": "r²SCAN+rVV10", "starting_structure": "a calculated one from the Alexandria database"}, "values": {"electron_mass_mₑ": 0.7, "electron_masses_by_direction_mₑ": {"in the ab plane": 0.63, "along c": 0.91}, "electron_density_of_states_mass_mₑ": 0.66, "effective_density_of_conduction_states_at_300_K_per_cm3": 1.3e+19, "conduction_bottom_at": "Γ", "distance_to_the_next_conduction_band_eV": 0.12, "hole_mass_mₑ": 1.0, "hole_masses_by_direction_mₑ": {"in the ab plane": 0.71, "along c": 6.8}, "hole_density_of_states_mass_mₑ": 2.1, "effective_density_of_valence_states_at_300_K_per_cm3": 7.4e+19, "valence_top_at": "Γ", "distance_to_the_next_valence_band_eV": 0.0}, "ground_state": {"method": "r²SCAN+rVV10", "program": "our DFT code", "energy_above_hull_meV_per_atom": 24, "magnetic_order_without_4f_moments": "none"}, "notes_on_the_results": {"notes": ["Two bands meet at the valence top, to within 5 meV.", "The remaining notes are on the crystal's structure and ground state.", "The ground state's band edges weren't searched for again with spin–orbit coupling, so its gap with that may be too wide."]}, "run_times": {"this_property": ["Our DFT code, r²SCAN+rVV10 single point with band energies, 6 runs (15 atoms, 25 k-points): from 7 s (bands at 19 k-points) to 49 s (bands at 320 k-points) on 16 vCPUs (Intel Xeon), summing to 3.9 min.", "BoltzTraP2, band interpolation and Boltzmann transport (15 atoms, 8 bands, 468 irreducible k-points): 9 s on 4 vCPUs (AMD EPYC).", "Together these used 64 vCPU-minutes."]}}